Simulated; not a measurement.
{"formula": "Cs2AgZn(SCN)5", "space_group": "Pmn2_1", "property": "refractive index and optical absorption", "method": {"name": "r²SCAN by independent particles, moved to HSE06's gap, without excitons, local fields, phonons or spin–orbit coupling", "program": "dft", "known_error": "In our tests on 54 crystals with direct gaps over 1.2 eV, it missed the refractive index measured below the gap by 3% on average, while Abbe numbers were about a quarter too high, and absorption near the edge was often only half the measured."}, "notes": ["Local fields, which are strong in a molecule or a molecular ion, would lower the index most along its bonds, and can halve the birefringence.", "Coordinates of k are in the reciprocal axes of the conventional cell.", "The remaining notes are on the crystal's structure and ground state.", "r²SCAN puts Cu's and Ag's filled d levels too high, so such a compound's gap is typically 0.6 to 1.1 eV too narrow, and can close."], "structure": {"cell": {"a": 10.896, "b": 5.961, "c": 13.302}, "sites": [["Cs", "4b", 0.2305, 0.0171, 0], ["Ag", "2a", 0, 0.4667, 0.3202], ["Zn", "2a", 0, 0.9846, 0.7366], ["C", "2a", 0, 0.0068, 0.2188], ["C", "2a", 0, 0.3475, 0.9033], ["C", "2a", 0, 0.344, 0.5723], ["C", "4b", 0.2096, 0.6366, 0.742], ["N", "2a", 0, 0.1687, 0.6131], ["N", "2a", 0, 0.1905, 0.8493], ["N", "2a", 0, 0.9846, 0.1313], ["N", "4b", 0.1473, 0.7975, 0.7403], ["S", "2a", 0, 0.0349, 0.3417], ["S", "2a", 0, 0.5478, 0.9841], ["S", "2a", 0, 0.58, 0.5123], ["S", "4b", 0.2056, 0.5869, 0.2414]], "relaxed_in": "r²SCAN", "starting_structure": "a measured one from the Crystallography Open Database"}, "values": {"refractive_index_at_long_wavelengths": 1.84, "electronic_permittivity": 3.37, "refractive_index_at_589_nm": 1.89, "refractive_index_at_589_nm_by_polarisation": {"along a": 1.78, "along b": 2.01, "along c": 1.87}, "birefringence_at_long_wavelengths": 0.209, "birefringence_at_589_nm": 0.23, "abbe_number": 23, "onset_of_direct_absorption_at_1_per_μm_eV": 4.24, "onset_above_band_gap_eV": 0.07, "onset_of_direct_absorption_at_10_per_μm_eV": 4.85, "direct_absorption_at_589_nm_per_μm": 0, "efficiency_of_an_ideal_solar_cell_0.5_μm_thick_by_direct_absorption_percent": 0.0}, "ground_state": {"method": "r²SCAN", "program": "dft", "energy_above_hull_meV_per_atom": 169, "magnetic_order": "none"}, "notes_on_the_results": {"notes": ["Every transition is moved up by 0.82 eV, which makes the least direct gap 4.17 eV, as in HSE06. That is also its band gap.", "The transition across r²SCAN's least direct gap, at the zone-boundary point k = (0, 0.5, 0), is forbidden or nearly so: its Kane energy 2|p|²/m is under 0.01 eV. The first transition at that point whose mean Kane energy is 1 eV or more lies 0.73 eV higher.", "Some polarisation reaches 1 per μm at 4.21 eV, and at 4.74 eV all of them do, a spread of 0.53 eV. By axis, it is first reached at 4.67 eV along a, 4.21 eV along b and 4.74 eV along c.", "Up to 11 eV, the mean ε₂, smoothed by 0.1 eV, has peaks of 2.1 at 5.0 eV and 7.7 at 6.5 eV.", "The onsets share the error of HSE06's gap. In our tests on crystals other than halides to which it gave 4 to 6 eV, HSE06 missed 14 measured band gaps by 0.4 eV on average, nearly always too narrow, and 28 edges of absorption by as much, either way."]}, "run_times": {"this_property": ["HSE06 single point with band energies (38 atoms, 8 k-points, bands at 6 k-points): 42 s on 32 vCPUs (AMD EPYC).", "r²SCAN single point with independent-particle optics (38 atoms, 24 k-points, 12-point k-mesh for the optics, 284 bands, k·p interpolation between the k-points): 58 s on 16 vCPUs (AMD EPYC).", "r²SCAN single point with independent-particle optics (38 atoms, 24 k-points, 1 k-point for the optics, 72 empty bands): 34 s on 16 vCPUs (AMD EPYC).", "Together these used 47 vCPU-minutes."]}}